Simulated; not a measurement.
{"formula": "BaTi4O9", "space_group": "Pmmn", "property": "relaxed structure and ground state", "method": {"name": "r²SCAN0", "program": "dft", "in_general": "The crystal is relaxed with density functional theory in a plane-wave PAW code, using r²SCAN0, a hybrid of r²SCAN with a quarter of exact exchange, with spin. DFT starts from a learned potential's guess (PET-MAD or PET-OMat) where that lies near the starting structure, and from the starting structure too where the guess goes far. A few collinear magnetic orders are tried wherever a moment survives, and the relaxation keeps the starting symmetry unless such an order lowers it. All this is at 0 K, for perfectly ordered crystals, without zero-point energy, spin–orbit coupling, a Hubbard U or long-range dispersion forces. Here r²SCAN relaxes each crystal first and searches its magnetic orders. r²SCAN0 then relaxes it again on a coarser k-mesh, and its energy is corrected to the usual mesh by the change that r²SCAN shows between the two. In HSE06, where we tested it, that leaves an error of about 2 meV per atom in an insulator, and up to 20 in a metal. Where both functionals give a crystal no moments and a gap of over 0.15 eV, and r²SCAN shows that the coarser mesh displaces its structure, that is corrected in the same way."}, "values": {"volume_Å3_per_atom": 12.22, "density_g_per_cm3": 4.59, "formation_energy_eV_per_atom": -3.43, "band_gap_eV": 5.59, "least_direct_gap_eV": 5.85, "magnetic_order": "none"}, "structure": {"origin_choice": 2, "cell": {"a": 3.763, "b": 14.491, "c": 6.275}, "sites": [["Ba", "2a", 0.25, 0.25, 0.2128], ["Ti", "4e", 0.25, 0.5377, 0.6953], ["Ti", "4e", 0.25, 0.6285, 0.2477], ["O", "2b", 0.25, 0.75, 0.1605], ["O", "4e", 0.25, 0.0099, 0.3483], ["O", "4e", 0.25, 0.0992, 0.7594], ["O", "4e", 0.25, 0.5954, 0.9376], ["O", "4e", 0.25, 0.6504, 0.5426]], "relaxed_in": "r²SCAN0", "starting_structure": "a calculated one from the Materials Project", "before_relaxation": {"space_group": "Pmmn", "origin_choice": 2, "cell": {"a": 3.797, "b": 14.599, "c": 6.331}, "sites": [["Ba", "2a", 0.25, 0.25, 0.2123], ["Ti", "4e", 0.25, 0.5378, 0.6934], ["Ti", "4e", 0.25, 0.628, 0.2461], ["O", "2b", 0.25, 0.75, 0.1608], ["O", "4e", 0.25, 0.0104, 0.3493], ["O", "4e", 0.25, 0.0991, 0.7593], ["O", "4e", 0.25, 0.5957, 0.9381], ["O", "4e", 0.25, 0.6509, 0.5425]]}}, "notes_on_the_results": {"notes": ["Relaxed BaTi₄O₉: space group Pmmn, 28 atoms in the primitive cell, 12.22 Å³ per atom, 4.59 g/cm³", "Neighbours: Ba has 10 O (4 at 2.82, 2 at 3.00 and 4 at 3.07 Å) [4 more O at 3.58 to 3.59 Å]. Ti1 has 6 O (5 at 1.74 to 2.02 and 1 at 2.28 Å) [TiO₆ octahedron, uneven bonds, angles 77 to 107°]. Ti2 has 6 O at 1.84 to 2.10 Å [TiO₆ octahedron, uneven bonds, angles 78 to 102°]. O1 has 2 Ti at 1.84 Å (145° apart) and 2 Ba at 3.00 Å. O2 has 4 Ti (2 at 1.94, 1 at 2.10 and 1 at 2.28 Å). O3 has 3 Ti (2 at 1.93 and 1 at 2.02 Å). O4 has 2 Ti at 1.74 and 2.00 Å (165° apart) and 2 Ba at 3.07 Å. O5 has 2 Ti at 1.88 and 1.89 Å (111° apart) and 2 Ba at 2.82 Å. The shortest Ti–Ti distance is 3.08 Å, Ba–Ti 3.65 Å and Ba–Ba 3.76 Å.", "Formation energy: −3.430 eV per atom, from bcc Ba (space group Im-3m), ω-Ti (space group P6/mmm, ferrimagnetic in the lowest state that our search found in r²SCAN0, unlike the real metal; r²SCAN0 puts this form 99 meV per atom lower than hcp Ti) and O₂ molecules.", "Magnetism: no moments.", "r²SCAN had relaxed the crystal to 12.46 Å³ per atom.", "Band gap (r²SCAN0): 5.59 eV, indirect, from the zone-boundary point k = (0.5, 0.5, 0.5) to Γ. The least direct gap is 5.85 eV, at a point near k = (0.28, 0, 0). On this structure r²SCAN's gap is 3.31 eV, and its least direct gap is 3.56 eV. Here k is in the reciprocal axes of the conventional cell."]}, "run_times": {"this_calculation": ["r²SCAN single point, 2 runs (28 atoms): 6 s (12 k-points) and 18 s (24 k-points, spin-polarised) on 4 vCPUs (AMD EPYC).", "r²SCAN single point, 2 runs (28 atoms, 112 k-points): 9 to 13 s each on 16 vCPUs (AMD EPYC).", "r²SCAN relaxation (28 atoms, 24 k-points, 8 steps): 13 s on 16 vCPUs (AMD EPYC).", "r²SCAN0 relaxation (28 atoms, 12 k-points, 7 steps): 70 s on 16 vCPUs (AMD EPYC).", "r²SCAN single point with band energies, 2 runs (28 atoms, 24 k-points): 8 s (bands at 57 k-points) and 9 s (bands at 22 k-points) on 16 vCPUs (AMD EPYC).", "r²SCAN0 single point with band energies (28 atoms, 18 k-points, bands at 4 k-points): 22 s on 16 vCPUs (AMD EPYC).", "Together these used 40 vCPU-minutes."]}}